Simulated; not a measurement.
{"formula": "HgZn2S3", "space_group": "Fdd2", "property": "point defect", "of": {"defect": "Al on Zn's site", "site": ["Zn", "8a", 0, 0, 0.9994]}, "method": {"name": "DD-RSH-CAM supercell at one k-point, with the atoms held where r²SCAN left them after a search in PBEsol, and corrected for its size", "program": "VASP 6.6.1, with our DFT code for the band gap and the permittivities, and pydefect 0.10.1 for the correction", "known_error": "Seventeen donors' levels were 0.19 eV from measured ones on average, but the six deeper than 0.1 eV were 0.4 off and the worst 1.7."}, "notes": ["VASP then ran DD-RSH-CAM on three of the defect's structures and on the perfect cell, with the atoms held. Those are the states that were stable in r²SCAN or might become so, and the hybrid hasn't tested any other charge. The valence-band top is the perfect cell's highest level, moved by r²SCAN's step from its k-point to the true top, and the gap of 2.6 eV is DD-RSH-CAM's by our DFT code. These values leave out spin–orbit coupling, which hardly changes the ground state's gap. DD-RSH-CAM's share of exact exchange falls from 100% at short range to 16% at long range, which is the inverse of the crystal's electronic permittivity, and is half way between at 0.4 Å.", "Only the nearest neighbours are listed, so longer bonds may be left out.", "A shallow level's depth isn't the hybrid's own, since the model takes its mass and permittivity from the study in r²SCAN.", "The remaining notes are on the crystal's structure and ground state.", "The gap in r²SCAN is typically 20 to 30% too narrow, by our tests."], "values": {"host_band_gap_eV": 2.6, "stable_charges": [1, 0], "transition_levels": [{"charges": "+1/0", "above_valence_band_eV": 2.59, "below_conduction_band_eV": 0.02, "kind": "shallow donor"}]}, "structure": {"cell": {"a": 7.88, "b": 23.652, "c": 11.056}, "sites": [["Hg", "16b", 0.0033, 0.1707, 0], ["Zn", "8a", 0, 0, 0.4993], ["Zn", "8a", 0, 0, 0.9994], ["Zn", "16b", 0.0003, 0.165, 0.4996], ["S", "16b", 0.0012, 0.2584, 0.1338], ["S", "16b", 0.0161, 0.4207, 0.6224], ["S", "16b", 0.0174, 0.0824, 0.617]], "relaxed_in": "r²SCAN", "starting_structure": "a calculated one from the Alexandria database"}, "ground_state": {"method": "r²SCAN", "program": "our DFT code", "energy_above_hull_meV_per_atom": 21, "magnetic_order": "none"}, "notes_on_the_results": {"notes": ["Charges from +1 to −1 were calculated, in a supercell of 72 atoms whose images lie 11.1 Å apart. There, at one mean-value k-point, away from Γ, VASP relaxed 13 defect structures with PBEsol, and then, with r²SCAN, the best at each charge that the defect held. A relaxation stops, often at its first step in the second functional, once it is predicted to gain under 4 meV more in the first or 8 meV in the second, and that gain is counted. One that runs out of steps may have up to 50 meV left. The size correction (after Kumagai and Oba) uses a static permittivity of 11.5 to 12.2 by axis. Of three sites it is on the one that is lowest at a charge of +1, by 0.05 and 0.12 eV in PBEsol. Its other charges were started only there, and on another site its levels may differ.", "As the Fermi level rises through the gap, the defect's charge goes from +1 to 0. (+1/0) is shallow: no deeper state of its electron was found, and a hydrogen-like model with a calculated band mass of 0.17 free-electron masses binds it by roughly 0.017 eV. No negative state was found to be stable in the gap.", "Counting from the valence-band top, the study from r²SCAN's energies, in HSE06's gap of 2.1 eV, has (+1/0) shallow, about 0.017 eV from the conduction-band bottom by a hydrogen-like model.", "At a charge of +1, it has 4 S at 2.25 to 2.28 Å, where Zn had 4 S at 2.32 to 2.35 Å.", "In DD-RSH-CAM some of the charge is in a band at a charge of 0, so that state is left out.", "At a charge of −1 the extra electrons spread widely from each of the search's usual starting structures that settled in PBEsol, whose conduction band lies too low. So four distorted starting structures were relaxed again at a k-point where that band lies 0.56 eV higher. The lowest structure that kept those electrons localised was relaxed in r²SCAN at the usual k-point, and kept them there too.", "These further numbers aren't settled. A state at a charge of 0 isn't counted, since some of the charge is in a band. If it is counted, then by DD-RSH-CAM's own states, at +1, 0 and −1, (+1/0) lies 0.53 eV inside the conduction band. The energy of so spread an electron depends on the cell. At its one k-point, the perfect crystal's lowest empty level lies 0.93 eV above the conduction-band bottom, and the electron gains up to 0.24 eV by exchange with itself."]}, "run_times": {"this_property": ["Our DFT code, r²SCAN DFPT permittivity and Born charges with their ground state (24 atoms, 48 k-points, further k-points of its own for the field's response): 3.4 min on 16 vCPUs (AMD EPYC).", "Our DFT code, RPA@r²SCAN dielectric matrix at one q-point with its ground state (24 atoms, 2 k-points, 2,149 empty bands, 100 eV screening cutoff): 3.0 min on 16 vCPUs (AMD EPYC).", "Our DFT code, DD-RSH-CAM single point (24 atoms, 32 k-points): 3.4 min on 32 vCPUs (Intel Xeon).", "Our DFT code, r²SCAN single point (24 atoms, 25 k-points): 24 s on 4 vCPUs (AMD EPYC).", "Our DFT code, HSE06 single point (24 atoms, 32 k-points): 2.3 min on 32 vCPUs (AMD EPYC).", "Our DFT code, r²SCAN single point with band energies (24 atoms, 48 k-points, bands at 4 k-points): 37 s on 4 vCPUs (AMD EPYC).", "Our DFT code, r²SCAN DFPT Γ-point phonons, permittivity and Born charges with their ground state (24 atoms, 48 k-points, further k-points of its own for the field's response): 6.1 min on 16 vCPUs (AMD EPYC).", "pydefect, finite-size charge corrections, 15 runs: 2 to 3 s each on 4 vCPUs, summing to 32 s.", "Its runs, timed or not, include those on the perfect crystal, and the semilocal search for the defect's structures."]}}